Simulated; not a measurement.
{"formula": "HfZr2Ni2Pd2Sb4", "space_group": "Pm", "property": "Bader charges", "method": {"name": "r²SCAN, with Bader's analysis of the density", "program": "our DFT code", "known_error": "In our tests on over 100 crystals, our DFT code's and VASP's mean charges of an element differed by 0.01 e in the median, and by about 0.3 e at most, in perchlorates, where our DFT code's match a calculation with all the electrons."}, "notes": ["Sites are numbered by element in the order of the structure's list, and are given only where an element's atoms differ by 0.05 e or more.", "A Bader charge is not an oxidation state: in a salt it's usually smaller, and in an alloy it also counts how the atoms share the space.", "Our own script averages the atoms' charges, and gives any maximum of the density on a bond between two like atoms of a non-metal or metalloid to those atoms.", "Electrons between the atoms, as in an electride, count as an atom's unless the density has a maximum there.", "The values leave out spin–orbit coupling."], "structure": {"cell": {"a": 6.906, "b": 4.136, "c": 7.675, "beta": 90.12}, "sites": [["Hf", "1a", 0, 0, 0], ["Zr", "1b", 0.0639, 0.5, 0.5877], ["Zr", "1b", 0.5406, 0.5, 0.4967], ["Ni", "1a", 0.9191, 0, 0.3491], ["Ni", "1b", 0.1368, 0.5, 0.2335], ["Pd", "1a", 0.3651, 0, 0.7233], ["Pd", "1b", 0.6812, 0.5, 0.8631], ["Sb", "1a", 0.2864, 0, 0.3673], ["Sb", "1a", 0.7799, 0, 0.6642], ["Sb", "1b", 0.2883, 0.5, 0.929], ["Sb", "1b", 0.7659, 0.5, 0.194]], "relaxed_in": "r²SCAN", "starting_structure": "a calculated one from the Open Quantum Materials Database"}, "values": {"mean_charges_e": {"Hf": 1.65, "Zr": 1.5, "Ni": -0.45, "Pd": -0.7, "Sb": -0.59}, "charges_of_unlike_sites_e": {"Pd1": -0.78, "Pd2": -0.62, "Sb1": -0.54, "Sb2": -0.85, "Sb3": -0.53, "Sb4": -0.44}, "mean_basin_volumes_Å3": {"Hf": 15.1, "Zr": 15.0, "Ni": 14.1, "Pd": 20.6, "Sb": 26.2}}, "ground_state": {"method": "r²SCAN", "program": "our DFT code", "energy_above_hull_meV_per_atom": 121, "magnetic_order": "none"}, "run_times": {"this_property": ["Our DFT code, r²SCAN single point with Bader charges (11 atoms, 384 k-points): 35 s on 16 vCPUs (AMD EPYC)."]}}